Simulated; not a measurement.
{"formula": "Na2Ca2Ta3O10", "space_group": "I4/mmm", "property": "Bader charges", "method": {"name": "r²SCAN, with Bader's analysis of the density", "program": "our DFT code", "known_error": "In our tests on over 100 crystals, our DFT code's and VASP's mean charges of an element differed by 0.01 e in the median, and by about 0.3 e at most, in perchlorates, where our DFT code's match a calculation with all the electrons."}, "notes": ["Sites are numbered by element in the order of the structure's list, and are given only where an element's atoms differ by 0.05 e or more.", "A Bader charge is not an oxidation state: in a salt it's usually smaller, and in an alloy it also counts how the atoms share the space.", "Our own script averages the atoms' charges, and gives any maximum of the density on a bond between two like atoms of a non-metal or metalloid to those atoms.", "Electrons between the atoms, as in an electride, count as an atom's unless the density has a maximum there.", "The values leave out spin–orbit coupling."], "structure": {"cell": {"a": 3.951, "c": 28.393}, "sites": [["Na", "4e", 0, 0, 0.2883], ["Ca", "4e", 0, 0, 0.4228], ["Ta", "2a", 0, 0, 0], ["Ta", "4e", 0, 0, 0.1443], ["O", "4c", 0, 0.5, 0], ["O", "4e", 0, 0, 0.0688], ["O", "4e", 0, 0, 0.2092], ["O", "8g", 0, 0.5, 0.1337]], "relaxed_in": "r²SCAN", "starting_structure": "a calculated one from the Materials Project"}, "values": {"mean_charges_e": {"Na": 0.9, "Ca": 1.64, "Ta": 2.87, "O": -1.37}, "charges_of_unlike_sites_e": {"Ta1": 2.92, "Ta2": 2.84, "O1": -1.38, "O2": -1.39, "O3": -1.32, "O4": -1.38}, "mean_basin_volumes_Å3": {"Na": 9.5, "Ca": 12.5, "Ta": 9.2, "O": 15.0}}, "ground_state": {"method": "r²SCAN", "program": "our DFT code", "energy_above_hull_meV_per_atom": 73, "magnetic_order": "none"}, "run_times": {"this_property": ["Our DFT code, r²SCAN single point with Bader charges (17 atoms, 400 k-points): 28 s on 4 vCPUs (AMD EPYC)."]}}